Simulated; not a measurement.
{"material": "amorphous Ca₂Sc₂O₅ on 4H-SiC", "family": "amorphous insulators on GaN and silicon carbide", "design": {"channel": "4H-SiC", "host": "Ca", "guest": "Sc", "share": 0.5, "nitrogen": 0}, "what": "one periodic stack of amorphous Ca₂Sc₂O₅ and 4H-SiC(0001), with two interfaces", "formula": "Ca22Sc22C120H24O67Si120", "method": "Quenched from the melt with the learned potential PET-MAD, and partly relaxed in r²SCAN with the channel's inner planes held. The barriers use this stack's line-up, HSE06 edges for the channel, and dielectric-dependent PBE0 edges for the vibrating glass. The channel is two mirrored halves, whose backs are capped with hydrogen and face each other across a gap.", "check_against_measurements": {"summary": "Barriers for holes were compared with 18 photoemission values from three groups, mostly of simple oxides on GaN. A change of insulator within one group's values was 0.63 eV off, against 1.03 eV for predicting no change, but among the metal oxides alone it was hardly better than predicting no change. Barriers for electrons failed the same check (1.6 eV off, no better than no change), and oxynitrides, the interface's own dipole and the other properties are unchecked.", "properties": {"barrier for holes": {"bar": "missed, with an error in a change of 0.63 eV, where 0.5 was allowed and predicting no change gives 1.03", "least_change_taken_as_resolved": "0.65 eV"}}, "failed": {"barrier for electrons": "an error in a change of 1.63 eV, against a bar of 0.50 and 1.60 for predicting no change"}}, "known_limit": "Against 12 measured cases on GaN and SiC, ten of this method's conduction edges were within about 0.8 eV, as often high as low. MgO's was about 3 eV too low, and that of an oxide of Al and Ti 1.5 eV too high. So a change in the barrier for electrons between insulators was no better than predicting none.", "caveats": ["By our own rule, a cell is partly crystallised if its cations' strongest Bragg peak is over half a perfect crystal's. Glassy ones have 0.15 to 0.4 of it, and some lie between.", "The hybrid's gaps of these glasses can miss those of real films by about 2 eV either way. Silica's is 9.9 eV against a measured 8.9 (Afanas'ev and Stesmans, 2000), and MgO's barriers on GaN are 2.3 eV for holes and 0.1 for electrons, against a measured 1.2 and 2.8 (Supardan and colleagues, 2019)."], "quench_ps": 13.8, "partly_crystallised": false, "strongest_bragg_peak_of_the_cations": 0.271, "barriers_ev": {"electrons": 0.13, "holes": 2.384}, "r2scan_gap_at_one_k_point_ev": 1.946, "largest_force_left_ev_angstrom": 0.181, "structure_from_learned_potential": {"lattice_angstrom": [[9.228, 5.328, 0.0], [-9.228, 5.328, 0.0], [0.0, 0.0, 50.724]], "sites_fractional": [["Si", 0.9986, 0.5013, 0.5413], ["Si", 0.1649, 0.8334, 0.5407], ["Si", 0.995, 0.9989, 0.5409], ["Si", 0.1643, 0.3354, 0.5409], ["Si", 0.3327, 0.6671, 0.5408], ["Si", 0.3319, 0.1678, 0.5402], ["Si", 0.5005, 0.502, 0.5412], ["Si", 0.6653, 0.8332, 0.5407], ["Si", 0.4949, 0.9979, 0.5393], ["Si", 0.6637, 0.3309, 0.5414], ["Si", 0.8318, 0.6661, 0.5419], ["Si", 0.8321, 0.1687, 0.5393], ["C", 0.1662, 0.6673, 0.5285], ["C", 0.3293, 0.9993, 0.5276], ["C", 0.1626, 0.167, 0.5286], ["C", 0.3328, 0.5007, 0.5286], ["C", 0.4986, 0.8317, 0.528], ["C", 0.4995, 0.3352, 0.5283], ["C", 0.6671, 0.6673, 0.5286], ["C", 0.8306, 0.9993, 0.5279], ["C", 0.6631, 0.1655, 0.5277], ["C", 0.8318, 0.5, 0.529], ["C", 0.998, 0.8328, 0.5288], ["C", 1.0, 0.3367, 0.5279], ["Si", 0.1666, 0.6667, 0.4909], ["Si", 0.3323, 0.9997, 0.4906], ["Si", 0.1656, 0.1667, 0.491], ["Si", 0.3332, 0.5, 0.491], ["Si", 0.4998, 0.8327, 0.4907], ["Si", 0.5002, 0.334, 0.491], ["Si", 0.6669, 0.6666, 0.491], ["Si", 0.8328, 0.9995, 0.4907], ["Si", 0.6658, 0.1667, 0.4907], ["Si", 0.833, 0.5, 0.4912], ["Si", 0.9996, 0.8332, 0.4911], ["Si", 0.0003, 0.3344, 0.4907], ["C", 0.1667, 0.5, 0.4783], ["C", 0.3333, 0.8333, 0.4783], ["C", 0.1667, 1.0, 0.4783], ["C", 0.3333, 0.3333, 0.4783], ["C", 0.5, 0.6667, 0.4783], ["C", 0.5, 0.1667, 0.4783], ["C", 0.6667, 0.5, 0.4783], ["C", 0.8333, 0.8333, 0.4783], ["C", 0.6667, 1.0, 0.4783], ["C", 0.8333, 0.3333, 0.4783], ["C", 0.0, 0.6667, 0.4783], ["C", 0.0, 0.1667, 0.4783], ["Si", 0.1667, 0.5, 0.441], ["Si", 0.3333, 0.8333, 0.441], ["Si", 0.1667, 1.0, 0.441], ["Si", 0.3333, 0.3333, 0.441], ["Si", 0.5, 0.6667, 0.441], ["Si", 0.5, 0.1667, 0.441], ["Si", 0.6667, 0.5, 0.441], ["Si", 0.8333, 0.8333, 0.441], ["Si", 0.6667, 1.0, 0.441], ["Si", 0.8333, 0.3333, 0.441], ["Si", 0.0, 0.6667, 0.441], ["Si", 0.0, 0.1667, 0.441], ["C", 0.1667, 0.6667, 0.4285], ["C", 0.3333, 0.0, 0.4285], ["C", 0.1667, 0.1667, 0.4285], ["C", 0.3333, 0.5, 0.4285], ["C", 0.5, 0.8333, 0.4285], ["C", 0.5, 0.3333, 0.4285], ["C", 0.6667, 0.6667, 0.4285], ["C", 0.8333, 0.0, 0.4285], ["C", 0.6667, 0.1667, 0.4285], ["C", 0.8333, 0.5, 0.4285], ["C", 0.0, 0.8333, 0.4285], ["C", 0.0, 0.3333, 0.4285], ["Si", 0.1667, 0.6667, 0.3913], ["Si", 0.3333, 0.0, 0.3913], ["Si", 0.1667, 0.1667, 0.3913], ["Si", 0.3333, 0.5, 0.3913], ["Si", 0.5, 0.8333, 0.3913], ["Si", 0.5, 0.3333, 0.3913], ["Si", 0.6667, 0.6667, 0.3913], ["Si", 0.8333, 0.0, 0.3913], ["Si", 0.6667, 0.1667, 0.3913], ["Si", 0.8333, 0.5, 0.3913], ["Si", 0.0, 0.8333, 0.3913], ["Si", 0.0, 0.3333, 0.3913], ["C", 1.0, 0.5, 0.379], ["C", 0.1667, 0.8333, 0.379], ["C", 0.0, 0.0, 0.379], ["C", 0.1667, 0.3333, 0.379], ["C", 0.3333, 0.6667, 0.379], ["C", 0.3333, 0.1667, 0.379], ["C", 0.5, 0.5, 0.379], ["C", 0.6667, 0.8333, 0.379], ["C", 0.5, 1.0, 0.379], ["C", 0.6667, 0.3333, 0.379], ["C", 0.8333, 0.6667, 0.379], ["C", 0.8333, 0.1667, 0.379], ["Si", 1.0, 0.5, 0.3417], ["Si", 0.1667, 0.8333, 0.3417], ["Si", 0.0, 0.0, 0.3417], ["Si", 0.1667, 0.3333, 0.3417], ["Si", 0.3333, 0.6667, 0.3417], ["Si", 0.3333, 0.1667, 0.3417], ["Si", 0.5, 0.5, 0.3417], ["Si", 0.6667, 0.8333, 0.3417], ["Si", 0.5, 1.0, 0.3417], ["Si", 0.6667, 0.3333, 0.3417], ["Si", 0.8333, 0.6667, 0.3417], ["Si", 0.8333, 0.1667, 0.3417], ["C", 0.1667, 0.6667, 0.3293], ["C", 0.3333, 0.0, 0.3293], ["C", 0.1667, 0.1667, 0.3293], ["C", 0.3333, 0.5, 0.3293], ["C", 0.5, 0.8333, 0.3293], ["C", 0.5, 0.3333, 0.3293], ["C", 0.6667, 0.6667, 0.3293], ["C", 0.8333, 0.0, 0.3293], ["C", 0.6667, 0.1667, 0.3293], ["C", 0.8333, 0.5, 0.3293], ["C", 0.0, 0.8333, 0.3293], ["C", 0.0, 0.3333, 0.3293], ["H", 0.1667, 0.6667, 0.3082], ["H", 0.3333, 0.0, 0.3082], ["H", 0.1667, 0.1667, 0.3082], ["H", 0.3333, 0.5, 0.3082], ["H", 0.5, 0.8333, 0.3082], ["H", 0.5, 0.3333, 0.3082], ["H", 0.6667, 0.6667, 0.3082], ["H", 0.8333, 0.0, 0.3082], ["H", 0.6667, 0.1667, 0.3082], ["H", 0.8333, 0.5, 0.3082], ["H", 0.0, 0.8333, 0.3082], ["H", 0.0, 0.3333, 0.3082], ["Si", 0.0027, 0.5022, 0.9998], ["Si", 0.1737, 0.839, 0.0004], ["Si", 0.9994, 0.0003, 0.999], ["Si", 0.1674, 0.3341, 0.9991], ["Si", 0.3375, 0.67, 0.0001], ["Si", 0.3421, 0.1692, 0.9992], ["Si", 0.5011, 0.5008, 0.997], ["Si", 0.6666, 0.8335, 0.9989], ["Si", 0.5042, 0.0012, 0.002], ["Si", 0.6712, 0.3371, 0.0007], ["Si", 0.8364, 0.6682, 0.9994], ["Si", 0.8344, 0.1696, 0.0002], ["C", 0.1695, 0.6694, 0.0121], ["C", 0.3373, 0.0031, 0.013], ["C", 0.17, 0.1666, 0.0107], ["C", 0.3353, 0.5009, 0.0113], ["C", 0.5029, 0.8338, 0.013], ["C", 0.503, 0.337, 0.0118], ["C", 0.6677, 0.6669, 0.0109], ["C", 0.8343, 0.0012, 0.0119], ["C", 0.6697, 0.1696, 0.013], ["C", 0.8371, 0.503, 0.0126], ["C", 0.0034, 0.836, 0.0115], ["C", 0.002, 0.3352, 0.012], ["Si", 0.167, 0.667, 0.0496], ["Si", 0.3337, 0.0007, 0.05], ["Si", 0.1673, 0.1666, 0.049], ["Si", 0.334, 0.5, 0.049], ["Si", 0.5006, 0.833, 0.0499], ["Si", 0.5002, 0.3344, 0.0493], ["Si", 0.6664, 0.6663, 0.0489], ["Si", 0.8334, 1.0, 0.0494], ["Si", 0.6674, 0.1673, 0.05], ["Si", 0.834, 0.5006, 0.0497], ["Si", 0.0004, 0.8339, 0.0493], ["Si", 0.0004, 0.3338, 0.0495], ["C", 0.1667, 0.5, 0.0619], ["C", 0.3333, 0.8333, 0.0619], ["C", 0.1667, 1.0, 0.0619], ["C", 0.3333, 0.3333, 0.0619], ["C", 0.5, 0.6667, 0.0619], ["C", 0.5, 0.1667, 0.0619], ["C", 0.6667, 0.5, 0.0619], ["C", 0.8333, 0.8333, 0.0619], ["C", 0.6667, 1.0, 0.0619], ["C", 0.8333, 0.3333, 0.0619], ["C", 0.0, 0.6667, 0.0619], ["C", 0.0, 0.1667, 0.0619], ["Si", 0.1667, 0.5, 0.0993], ["Si", 0.3333, 0.8333, 0.0993], ["Si", 0.1667, 1.0, 0.0993], ["Si", 0.3333, 0.3333, 0.0993], ["Si", 0.5, 0.6667, 0.0993], ["Si", 0.5, 0.1667, 0.0993], ["Si", 0.6667, 0.5, 0.0993], ["Si", 0.8333, 0.8333, 0.0993], ["Si", 0.6667, 1.0, 0.0993], ["Si", 0.8333, 0.3333, 0.0993], ["Si", 0.0, 0.6667, 0.0993], ["Si", 0.0, 0.1667, 0.0993], ["C", 0.1667, 0.6667, 0.1117], ["C", 0.3333, 0.0, 0.1117], ["C", 0.1667, 0.1667, 0.1117], ["C", 0.3333, 0.5, 0.1117], ["C", 0.5, 0.8333, 0.1117], ["C", 0.5, 0.3333, 0.1117], ["C", 0.6667, 0.6667, 0.1117], ["C", 0.8333, 0.0, 0.1117], ["C", 0.6667, 0.1667, 0.1117], ["C", 0.8333, 0.5, 0.1117], ["C", 0.0, 0.8333, 0.1117], ["C", 0.0, 0.3333, 0.1117], ["Si", 0.1667, 0.6667, 0.1489], ["Si", 0.3333, 0.0, 0.1489], ["Si", 0.1667, 0.1667, 0.1489], ["Si", 0.3333, 0.5, 0.1489], ["Si", 0.5, 0.8333, 0.1489], ["Si", 0.5, 0.3333, 0.1489], ["Si", 0.6667, 0.6667, 0.1489], ["Si", 0.8333, 0.0, 0.1489], ["Si", 0.6667, 0.1667, 0.1489], ["Si", 0.8333, 0.5, 0.1489], ["Si", 0.0, 0.8333, 0.1489], ["Si", 0.0, 0.3333, 0.1489], ["C", 1.0, 0.5, 0.1612], ["C", 0.1667, 0.8333, 0.1612], ["C", 0.0, 0.0, 0.1612], ["C", 0.1667, 0.3333, 0.1612], ["C", 0.3333, 0.6667, 0.1612], ["C", 0.3333, 0.1667, 0.1612], ["C", 0.5, 0.5, 0.1612], ["C", 0.6667, 0.8333, 0.1612], ["C", 0.5, 1.0, 0.1612], ["C", 0.6667, 0.3333, 0.1612], ["C", 0.8333, 0.6667, 0.1612], ["C", 0.8333, 0.1667, 0.1612], ["Si", 1.0, 0.5, 0.1986], ["Si", 0.1667, 0.8333, 0.1986], ["Si", 0.0, 0.0, 0.1986], ["Si", 0.1667, 0.3333, 0.1986], ["Si", 0.3333, 0.6667, 0.1986], ["Si", 0.3333, 0.1667, 0.1986], ["Si", 0.5, 0.5, 0.1986], ["Si", 0.6667, 0.8333, 0.1986], ["Si", 0.5, 1.0, 0.1986], ["Si", 0.6667, 0.3333, 0.1986], ["Si", 0.8333, 0.6667, 0.1986], ["Si", 0.8333, 0.1667, 0.1986], ["C", 0.1667, 0.6667, 0.211], ["C", 0.3333, 0.0, 0.211], ["C", 0.1667, 0.1667, 0.211], ["C", 0.3333, 0.5, 0.211], ["C", 0.5, 0.8333, 0.211], ["C", 0.5, 0.3333, 0.211], ["C", 0.6667, 0.6667, 0.211], ["C", 0.8333, 0.0, 0.211], ["C", 0.6667, 0.1667, 0.211], ["C", 0.8333, 0.5, 0.211], ["C", 0.0, 0.8333, 0.211], ["C", 0.0, 0.3333, 0.211], ["H", 0.1667, 0.6667, 0.2321], ["H", 0.3333, 0.0, 0.2321], ["H", 0.1667, 0.1667, 0.2321], ["H", 0.3333, 0.5, 0.2321], ["H", 0.5, 0.8333, 0.2321], ["H", 0.5, 0.3333, 0.2321], ["H", 0.6667, 0.6667, 0.2321], ["H", 0.8333, 0.0, 0.2321], ["H", 0.6667, 0.1667, 0.2321], ["H", 0.8333, 0.5, 0.2321], ["H", 0.0, 0.8333, 0.2321], ["H", 0.0, 0.3333, 0.2321], ["O", 0.6751, 0.3361, 0.9685], ["O", 0.3266, 0.9773, 0.8116], ["O", 0.4637, 0.8708, 0.7393], ["Ca", 0.8399, 0.3067, 0.6598], ["Sc", 0.4791, 0.1568, 0.6473], ["Sc", 0.336, 0.8488, 0.5983], ["O", 0.6618, 0.6768, 0.6244], ["O", 0.7895, 0.9864, 0.622], ["Ca", 0.6578, 0.1158, 0.8938], ["Ca", 0.2071, 0.1073, 0.7147], ["Sc", 0.8207, 0.8355, 0.6009], ["O", 0.3405, 0.9974, 0.6236], ["O", 0.3457, 0.6824, 0.9678], ["O", 0.9246, 0.4323, 0.6978], ["O", 0.5018, 0.5137, 0.5737], ["O", 0.1474, 0.2741, 0.8483], ["O", 0.09, 0.7368, 0.7859], ["O", 0.334, 0.6687, 0.5741], ["O", 0.221, 0.313, 0.9109], ["Ca", 0.1695, 0.0132, 0.5991], ["Ca", 0.3861, 0.6606, 0.7129], ["O", 0.113, 0.7161, 0.8566], ["O", 0.6622, 0.3244, 0.5733], ["Ca", 0.9801, 0.1662, 0.6003], ["Ca", 0.1017, 0.5433, 0.7725], ["Ca", 0.3407, 0.3313, 0.5995], ["O", 0.8382, 0.1749, 0.5708], ["O", 0.6674, 0.8417, 0.9667], ["O", 0.9796, 0.823, 0.6213], ["O", 0.8306, 0.1698, 0.9676], ["O", 0.6616, 0.529, 0.679], ["Sc", 0.1989, 0.4086, 0.8165], ["Ca", 0.4334, 0.9763, 0.7015], ["Sc", 0.0205, 0.677, 0.9472], ["Ca", 0.1622, 0.9029, 0.6565], ["O", 0.1632, 0.3456, 0.5736], ["O", 0.8356, 0.9452, 0.7623], ["O", 0.6697, 0.2402, 0.6267], ["Sc", 0.6351, 0.9169, 0.6508], ["Sc", 0.3378, 0.3663, 0.757], ["Ca", 0.1822, 0.1629, 0.9438], ["Sc", 0.0025, 0.149, 0.7679], ["O", 0.9876, 0.9997, 0.966], ["O", 0.163, 0.8276, 0.5738], ["O", 0.4936, 0.5632, 0.741], ["O", 0.6654, 0.2872, 0.9179], ["O", 0.5083, 0.7397, 0.6714], ["Sc", 0.989, 0.6625, 0.6002], ["Sc", 0.5292, 0.1636, 0.9461], ["O", 0.173, 0.6769, 0.6196], ["O", 0.0033, 0.405, 0.8906], ["Ca", 0.0671, 0.6816, 0.7073], ["O", 0.852, 0.5337, 0.6285], ["O", 0.2483, 0.6133, 0.8096], ["O", 0.0383, 0.3203, 0.7901], ["O", 0.162, 0.8993, 0.7327], ["Sc", 0.073, 0.2687, 0.8847], ["Sc", 0.3492, 0.8387, 0.9447], ["O", 0.0025, 0.5068, 0.9673], ["Ca", 0.8923, 0.3415, 0.9337], ["O", 0.3429, 0.1029, 0.6791], ["O", 0.0246, 0.3562, 0.627], ["O", 0.1679, 0.5585, 0.7307], ["Sc", 0.8196, 0.6615, 0.6546], ["Sc", 0.057, 0.614, 0.8894], ["Ca", 0.2603, 0.1459, 0.8161], ["O", 0.6618, 0.8253, 0.5735], ["O", 0.1587, 0.1738, 0.6267], ["O", 0.9672, 0.7739, 0.6794], ["Sc", 0.5035, 0.6701, 0.5987], ["Sc", 0.0713, 0.3789, 0.7071], ["Sc", 0.8212, 0.0067, 0.9478], ["O", 0.0084, 0.5153, 0.574], ["O", 0.1871, 0.8464, 0.9674], ["O", 0.9817, 0.9899, 0.5736], ["Ca", 0.5993, 0.8007, 0.7604], ["O", 0.1627, 0.3297, 0.9669], ["O", 0.4794, 0.8266, 0.6221], ["O", 0.6012, 0.0656, 0.6678], ["O", 0.3284, 0.1682, 0.5717], ["O", 0.837, 0.671, 0.5748], ["O", 0.1903, 0.6915, 0.9219], ["O", 0.331, 0.5211, 0.6222], ["O", 0.4777, 0.9815, 0.5711], ["Ca", 0.3187, 0.937, 0.7658], ["O", 0.4696, 0.995, 0.9192], ["O", 0.1341, 0.0828, 0.7793], ["O", 0.8573, 0.1086, 0.912], ["O", 0.2523, 0.4809, 0.6774], ["Ca", 0.6615, 0.0865, 0.5975], ["O", 0.3599, 0.1674, 0.9664], ["Sc", 0.1528, 0.4975, 0.5992], ["Ca", 0.9972, 0.8578, 0.7652], ["Ca", 0.4856, 0.5181, 0.6563], ["Sc", 0.1362, 0.3042, 0.6518], ["O", 0.4981, 0.4982, 0.9645], ["Ca", 0.6009, 0.4459, 0.7186], ["Sc", 0.1986, 0.768, 0.8208], ["O", 0.2615, 0.7757, 0.679], ["O", 0.8476, 0.6669, 0.9672], ["O", 0.4128, 0.2578, 0.7379], ["O", 0.3409, 0.3733, 0.7966], ["O", 0.9915, 0.2178, 0.6787], ["O", 0.5024, 0.0001, 0.9699], ["Ca", 0.3101, 0.5028, 0.9408], ["Ca", 0.6844, 0.5042, 0.9385], ["O", 0.4911, 0.3408, 0.631], ["Sc", 0.6687, 0.4024, 0.609], ["Sc", 0.3093, 0.6719, 0.6527], ["O", 0.1327, 0.2649, 0.7364], ["O", 0.9028, 0.6002, 0.9155]]}, "structure_after_r2scan": {"lattice_angstrom": [[9.228, 5.328, 0.0], [-9.228, 5.328, 0.0], [0.0, 0.0, 50.724]], "sites_fractional": [["Si", 0.9978, 0.4986, 0.5408], ["Si", 0.1644, 0.831, 0.5406], ["Si", 0.9949, 0.9965, 0.5408], ["Si", 0.1641, 0.3327, 0.5405], ["Si", 0.3321, 0.6649, 0.5404], ["Si", 0.331, 0.1648, 0.5402], ["Si", 0.4997, 0.4997, 0.5407], ["Si", 0.665, 0.8316, 0.5406], ["Si", 0.4945, 0.9964, 0.5393], ["Si", 0.663, 0.3294, 0.541], ["Si", 0.8317, 0.6642, 0.5415], ["Si", 0.8314, 0.1667, 0.5395], ["C", 0.1657, 0.6653, 0.5284], ["C", 0.3291, 0.9974, 0.5276], ["C", 0.1624, 0.1647, 0.5285], ["C", 0.3322, 0.4989, 0.5284], ["C", 0.4984, 0.8304, 0.5281], ["C", 0.4984, 0.3329, 0.5283], ["C", 0.6667, 0.6658, 0.5286], ["C", 0.8305, 0.9978, 0.528], ["C", 0.6628, 0.1639, 0.5278], ["C", 0.8313, 0.4982, 0.5289], ["C", 0.9979, 0.8311, 0.5287], ["C", 0.9992, 0.3342, 0.5279], ["Si", 0.1666, 0.6664, 0.4909], ["Si", 0.3323, 0.9994, 0.4906], ["Si", 0.1655, 0.1662, 0.491], ["Si", 0.3331, 0.4997, 0.4909], ["Si", 0.4998, 0.8325, 0.4907], ["Si", 0.4998, 0.3334, 0.491], ["Si", 0.667, 0.6664, 0.491], ["Si", 0.8327, 0.9992, 0.4908], ["Si", 0.6657, 0.1662, 0.4907], ["Si", 0.8329, 0.4997, 0.4911], ["Si", 0.9996, 0.8329, 0.491], ["Si", 0.0001, 0.3338, 0.4907], ["C", 0.1667, 0.5, 0.4783], ["C", 0.3333, 0.8333, 0.4783], ["C", 0.1667, 1.0, 0.4783], ["C", 0.3333, 0.3333, 0.4783], ["C", 0.5, 0.6667, 0.4783], ["C", 0.5, 0.1667, 0.4783], ["C", 0.6667, 0.5, 0.4783], ["C", 0.8333, 0.8333, 0.4783], ["C", 0.6667, 1.0, 0.4783], ["C", 0.8333, 0.3333, 0.4783], ["C", 0.0, 0.6667, 0.4783], ["C", 0.0, 0.1667, 0.4783], ["Si", 0.1667, 0.5, 0.441], ["Si", 0.3333, 0.8333, 0.441], ["Si", 0.1667, 1.0, 0.441], ["Si", 0.3333, 0.3333, 0.441], ["Si", 0.5, 0.6667, 0.441], ["Si", 0.5, 0.1667, 0.441], ["Si", 0.6667, 0.5, 0.441], ["Si", 0.8333, 0.8333, 0.441], ["Si", 0.6667, 1.0, 0.441], ["Si", 0.8333, 0.3333, 0.441], ["Si", 0.0, 0.6667, 0.441], ["Si", 0.0, 0.1667, 0.441], ["C", 0.1667, 0.6667, 0.4285], ["C", 0.3333, 0.0, 0.4285], ["C", 0.1667, 0.1667, 0.4285], ["C", 0.3333, 0.5, 0.4285], ["C", 0.5, 0.8333, 0.4285], ["C", 0.5, 0.3333, 0.4285], ["C", 0.6667, 0.6667, 0.4285], ["C", 0.8333, 0.0, 0.4285], ["C", 0.6667, 0.1667, 0.4285], ["C", 0.8333, 0.5, 0.4285], ["C", 0.0, 0.8333, 0.4285], ["C", 0.0, 0.3333, 0.4285], ["Si", 0.1667, 0.6667, 0.3913], ["Si", 0.3333, 0.0, 0.3913], ["Si", 0.1667, 0.1667, 0.3913], ["Si", 0.3333, 0.5, 0.3913], ["Si", 0.5, 0.8333, 0.3913], ["Si", 0.5, 0.3333, 0.3913], ["Si", 0.6667, 0.6667, 0.3913], ["Si", 0.8333, 0.0, 0.3913], ["Si", 0.6667, 0.1667, 0.3913], ["Si", 0.8333, 0.5, 0.3913], ["Si", 0.0, 0.8333, 0.3913], ["Si", 0.0, 0.3333, 0.3913], ["C", 1.0, 0.5, 0.379], ["C", 0.1667, 0.8333, 0.379], ["C", 0.0, 0.0, 0.379], ["C", 0.1667, 0.3333, 0.379], ["C", 0.3333, 0.6667, 0.379], ["C", 0.3333, 0.1667, 0.379], ["C", 0.5, 0.5, 0.379], ["C", 0.6667, 0.8333, 0.379], ["C", 0.5, 1.0, 0.379], ["C", 0.6667, 0.3333, 0.379], ["C", 0.8333, 0.6667, 0.379], ["C", 0.8333, 0.1667, 0.379], ["Si", 1.0, 0.5, 0.3417], ["Si", 0.1667, 0.8333, 0.3417], ["Si", 0.0, 0.0, 0.3417], ["Si", 0.1667, 0.3333, 0.3417], ["Si", 0.3333, 0.6667, 0.3417], ["Si", 0.3333, 0.1667, 0.3417], ["Si", 0.5, 0.5, 0.3417], ["Si", 0.6667, 0.8333, 0.3417], ["Si", 0.5, 1.0, 0.3417], ["Si", 0.6667, 0.3333, 0.3417], ["Si", 0.8333, 0.6667, 0.3417], ["Si", 0.8333, 0.1667, 0.3417], ["C", 0.1667, 0.6667, 0.3293], ["C", 0.3333, 0.0, 0.3293], ["C", 0.1667, 0.1667, 0.3293], ["C", 0.3333, 0.5, 0.3293], ["C", 0.5, 0.8333, 0.3293], ["C", 0.5, 0.3333, 0.3293], ["C", 0.6667, 0.6667, 0.3293], ["C", 0.8333, 0.0, 0.3293], ["C", 0.6667, 0.1667, 0.3293], ["C", 0.8333, 0.5, 0.3293], ["C", 0.0, 0.8333, 0.3293], ["C", 0.0, 0.3333, 0.3293], ["H", 0.1667, 0.6667, 0.3082], ["H", 0.3333, 0.0, 0.3082], ["H", 0.1667, 0.1667, 0.3082], ["H", 0.3333, 0.5, 0.3082], ["H", 0.5, 0.8333, 0.3082], ["H", 0.5, 0.3333, 0.3082], ["H", 0.6667, 0.6667, 0.3082], ["H", 0.8333, 0.0, 0.3082], ["H", 0.6667, 0.1667, 0.3082], ["H", 0.8333, 0.5, 0.3082], ["H", 0.0, 0.8333, 0.3082], ["H", 0.0, 0.3333, 0.3082], ["Si", 0.0016, 0.5024, 1.0], ["Si", 0.172, 0.8381, 0.0004], ["Si", 0.9986, 0.9998, 0.9992], ["Si", 0.1661, 0.3337, 0.9992], ["Si", 0.3357, 0.6692, 1.0], ["Si", 0.34, 0.1683, 0.9993], ["Si", 0.4999, 0.4999, 0.9974], ["Si", 0.6652, 0.8323, 0.999], ["Si", 0.5023, 0.0, 0.0019], ["Si", 0.67, 0.3357, 0.0007], ["Si", 0.8346, 0.6673, 0.9996], ["Si", 0.833, 0.1682, 0.0005], ["C", 0.1686, 0.669, 0.0122], ["C", 0.3359, 0.0023, 0.013], ["C", 0.1689, 0.1663, 0.0109], ["C", 0.3342, 0.5006, 0.0113], ["C", 0.5016, 0.8331, 0.0128], ["C", 0.5021, 0.3359, 0.0118], ["C", 0.6666, 0.6663, 0.0111], ["C", 0.8333, 0.0002, 0.012], ["C", 0.6681, 0.1682, 0.0131], ["C", 0.8356, 0.5021, 0.0126], ["C", 0.0021, 0.8353, 0.0116], ["C", 0.0006, 0.3348, 0.012], ["Si", 0.1669, 0.6669, 0.0495], ["Si", 0.3334, 0.0004, 0.0499], ["Si", 0.1672, 0.1664, 0.049], ["Si", 0.3338, 0.5001, 0.049], ["Si", 0.5004, 0.8328, 0.0498], ["Si", 0.5001, 0.3341, 0.0492], ["Si", 0.6661, 0.6661, 0.0489], ["Si", 0.8331, 0.9997, 0.0494], ["Si", 0.667, 0.167, 0.05], ["Si", 0.8336, 0.5003, 0.0496], ["Si", 0.0003, 0.8337, 0.0493], ["Si", 0.0001, 0.3337, 0.0494], ["C", 0.1667, 0.5, 0.0619], ["C", 0.3333, 0.8333, 0.0619], ["C", 0.1667, 1.0, 0.0619], ["C", 0.3333, 0.3333, 0.0619], ["C", 0.5, 0.6667, 0.0619], ["C", 0.5, 0.1667, 0.0619], ["C", 0.6667, 0.5, 0.0619], ["C", 0.8333, 0.8333, 0.0619], ["C", 0.6667, 1.0, 0.0619], ["C", 0.8333, 0.3333, 0.0619], ["C", 0.0, 0.6667, 0.0619], ["C", 0.0, 0.1667, 0.0619], ["Si", 0.1667, 0.5, 0.0993], ["Si", 0.3333, 0.8333, 0.0993], ["Si", 0.1667, 1.0, 0.0993], ["Si", 0.3333, 0.3333, 0.0993], ["Si", 0.5, 0.6667, 0.0993], ["Si", 0.5, 0.1667, 0.0993], ["Si", 0.6667, 0.5, 0.0993], ["Si", 0.8333, 0.8333, 0.0993], ["Si", 0.6667, 1.0, 0.0993], ["Si", 0.8333, 0.3333, 0.0993], ["Si", 0.0, 0.6667, 0.0993], ["Si", 0.0, 0.1667, 0.0993], ["C", 0.1667, 0.6667, 0.1117], ["C", 0.3333, 0.0, 0.1117], ["C", 0.1667, 0.1667, 0.1117], ["C", 0.3333, 0.5, 0.1117], ["C", 0.5, 0.8333, 0.1117], ["C", 0.5, 0.3333, 0.1117], ["C", 0.6667, 0.6667, 0.1117], ["C", 0.8333, 0.0, 0.1117], ["C", 0.6667, 0.1667, 0.1117], ["C", 0.8333, 0.5, 0.1117], ["C", 0.0, 0.8333, 0.1117], ["C", 0.0, 0.3333, 0.1117], ["Si", 0.1667, 0.6667, 0.1489], ["Si", 0.3333, 0.0, 0.1489], ["Si", 0.1667, 0.1667, 0.1489], ["Si", 0.3333, 0.5, 0.1489], ["Si", 0.5, 0.8333, 0.1489], ["Si", 0.5, 0.3333, 0.1489], ["Si", 0.6667, 0.6667, 0.1489], ["Si", 0.8333, 0.0, 0.1489], ["Si", 0.6667, 0.1667, 0.1489], ["Si", 0.8333, 0.5, 0.1489], ["Si", 0.0, 0.8333, 0.1489], ["Si", 0.0, 0.3333, 0.1489], ["C", 1.0, 0.5, 0.1612], ["C", 0.1667, 0.8333, 0.1612], ["C", 0.0, 0.0, 0.1612], ["C", 0.1667, 0.3333, 0.1612], ["C", 0.3333, 0.6667, 0.1612], ["C", 0.3333, 0.1667, 0.1612], ["C", 0.5, 0.5, 0.1612], ["C", 0.6667, 0.8333, 0.1612], ["C", 0.5, 1.0, 0.1612], ["C", 0.6667, 0.3333, 0.1612], ["C", 0.8333, 0.6667, 0.1612], ["C", 0.8333, 0.1667, 0.1612], ["Si", 1.0, 0.5, 0.1986], ["Si", 0.1667, 0.8333, 0.1986], ["Si", 0.0, 0.0, 0.1986], ["Si", 0.1667, 0.3333, 0.1986], ["Si", 0.3333, 0.6667, 0.1986], ["Si", 0.3333, 0.1667, 0.1986], ["Si", 0.5, 0.5, 0.1986], ["Si", 0.6667, 0.8333, 0.1986], ["Si", 0.5, 1.0, 0.1986], ["Si", 0.6667, 0.3333, 0.1986], ["Si", 0.8333, 0.6667, 0.1986], ["Si", 0.8333, 0.1667, 0.1986], ["C", 0.1667, 0.6667, 0.211], ["C", 0.3333, 0.0, 0.211], ["C", 0.1667, 0.1667, 0.211], ["C", 0.3333, 0.5, 0.211], ["C", 0.5, 0.8333, 0.211], ["C", 0.5, 0.3333, 0.211], ["C", 0.6667, 0.6667, 0.211], ["C", 0.8333, 0.0, 0.211], ["C", 0.6667, 0.1667, 0.211], ["C", 0.8333, 0.5, 0.211], ["C", 0.0, 0.8333, 0.211], ["C", 0.0, 0.3333, 0.211], ["H", 0.1667, 0.6667, 0.2321], ["H", 0.3333, 0.0, 0.2321], ["H", 0.1667, 0.1667, 0.2321], ["H", 0.3333, 0.5, 0.2321], ["H", 0.5, 0.8333, 0.2321], ["H", 0.5, 0.3333, 0.2321], ["H", 0.6667, 0.6667, 0.2321], ["H", 0.8333, 0.0, 0.2321], ["H", 0.6667, 0.1667, 0.2321], ["H", 0.8333, 0.5, 0.2321], ["H", 0.0, 0.8333, 0.2321], ["H", 0.0, 0.3333, 0.2321], ["O", 0.6747, 0.3332, 0.9684], ["O", 0.2445, 0.8775, 0.7964], ["O", 0.4825, 0.8306, 0.7356], ["Ca", 0.8345, 0.2923, 0.6603], ["Sc", 0.4769, 0.1404, 0.6482], ["Sc", 0.3338, 0.8422, 0.5977], ["O", 0.6606, 0.6715, 0.6247], ["O", 0.7942, 0.9786, 0.622], ["Ca", 0.6597, 0.1193, 0.8951], ["Ca", 0.2217, 0.0698, 0.7211], ["Sc", 0.8216, 0.8273, 0.6004], ["O", 0.335, 0.9847, 0.6246], ["O", 0.3411, 0.68, 0.9676], ["O", 0.9112, 0.405, 0.7025], ["O", 0.5, 0.5108, 0.5733], ["O", 0.1059, 0.2834, 0.8492], ["O", 0.9787, 0.6152, 0.7852], ["O", 0.3331, 0.6644, 0.574], ["O", 0.2122, 0.3134, 0.9111], ["Ca", 0.1688, 0.0061, 0.5994], ["Ca", 0.3861, 0.6295, 0.7098], ["O", 0.0776, 0.6694, 0.853], ["O", 0.6603, 0.3235, 0.5729], ["Ca", 0.9807, 0.1609, 0.5994], ["Ca", 0.0153, 0.4469, 0.7686], ["Ca", 0.3447, 0.326, 0.5988], ["O", 0.836, 0.1711, 0.571], ["O", 0.6656, 0.8386, 0.9666], ["O", 0.978, 0.813, 0.6217], ["O", 0.8279, 0.1654, 0.9679], ["O", 0.6598, 0.5093, 0.6783], ["Sc", 0.164, 0.3562, 0.8132], ["Ca", 0.4367, 0.9459, 0.701], ["Sc", 0.0166, 0.6793, 0.9471], ["Ca", 0.1615, 0.8884, 0.6574], ["O", 0.1642, 0.3407, 0.5733], ["O", 0.854, 0.8976, 0.7583], ["O", 0.6672, 0.219, 0.627], ["Sc", 0.6375, 0.9024, 0.6502], ["Sc", 0.3294, 0.3549, 0.7545], ["Ca", 0.1791, 0.1637, 0.9437], ["Sc", 0.9954, 0.1067, 0.7613], ["O", 0.9872, 0.9999, 0.9662], ["O", 0.1615, 0.8223, 0.5738], ["O", 0.4951, 0.5358, 0.7368], ["O", 0.6588, 0.2862, 0.9183], ["O", 0.506, 0.7232, 0.6702], ["Sc", 0.9864, 0.6537, 0.5997], ["Sc", 0.5228, 0.1612, 0.9465], ["O", 0.1723, 0.6686, 0.6191], ["O", 0.9834, 0.3982, 0.8948], ["Ca", 0.0601, 0.6556, 0.7061], ["O", 0.8501, 0.5221, 0.6285], ["O", 0.1935, 0.5522, 0.8005], ["O", 0.9995, 0.2482, 0.7871], ["O", 0.1795, 0.8501, 0.7336], ["Sc", 0.053, 0.2645, 0.8869], ["Sc", 0.3452, 0.8365, 0.9446], ["O", 0.0023, 0.5111, 0.9674], ["Ca", 0.8824, 0.3398, 0.9366], ["O", 0.348, 0.0837, 0.6818], ["O", 0.0231, 0.3504, 0.6264], ["O", 0.1732, 0.5433, 0.7331], ["Sc", 0.8168, 0.6501, 0.6539], ["Sc", 0.0408, 0.6033, 0.8897], ["Ca", 0.3303, 0.1188, 0.7906], ["O", 0.6612, 0.8243, 0.5737], ["O", 0.1605, 0.1694, 0.6259], ["O", 0.9645, 0.7537, 0.6795], ["Sc", 0.5029, 0.6641, 0.5978], ["Sc", 0.0702, 0.3595, 0.7059], ["Sc", 0.8192, 0.0033, 0.9482], ["O", 0.0069, 0.5094, 0.5737], ["O", 0.1842, 0.8446, 0.9674], ["O", 0.982, 0.9851, 0.5736], ["Ca", 0.6261, 0.764, 0.7536], ["O", 0.1611, 0.329, 0.9671], ["O", 0.4803, 0.8206, 0.6216], ["O", 0.6013, 0.0481, 0.6679], ["O", 0.3253, 0.1609, 0.5718], ["O", 0.838, 0.6687, 0.5745], ["O", 0.183, 0.6976, 0.9208], ["O", 0.3304, 0.5132, 0.6219], ["O", 0.4766, 0.9789, 0.5713], ["Ca", 0.2839, 0.7611, 0.7602], ["O", 0.4687, 0.9944, 0.9193], ["O", 0.1484, 0.0665, 0.7673], ["O", 0.8551, 0.1025, 0.912], ["O", 0.2451, 0.4647, 0.6767], ["Ca", 0.6605, 0.0639, 0.5976], ["O", 0.3553, 0.166, 0.9665], ["Sc", 0.1513, 0.4901, 0.5982], ["Ca", 0.0252, 0.8257, 0.7679], ["Ca", 0.485, 0.5026, 0.6553], ["Sc", 0.1309, 0.2934, 0.6507], ["O", 0.4958, 0.4961, 0.9649], ["Ca", 0.6053, 0.4188, 0.7178], ["Sc", 0.1225, 0.6839, 0.8153], ["O", 0.2557, 0.7537, 0.6783], ["O", 0.8443, 0.6657, 0.9673], ["O", 0.4225, 0.2438, 0.7434], ["O", 0.3208, 0.3363, 0.7935], ["O", 0.9811, 0.2087, 0.6773], ["O", 0.4993, 0.9983, 0.9698], ["Ca", 0.3104, 0.5002, 0.9413], ["Ca", 0.6793, 0.502, 0.9393], ["O", 0.4902, 0.3243, 0.631], ["Sc", 0.6685, 0.3812, 0.6094], ["Sc", 0.3098, 0.661, 0.6508], ["O", 0.1306, 0.2467, 0.7322], ["O", 0.8942, 0.6015, 0.9155]]}, "definitions": "The barrier for holes is the channel's valence edge less the insulator's, and that for electrons is the insulator's conduction edge less the channel's. By our own rule, the glass's valence edge passes over one filled level for every 20 anions, which in oxides usually puts it 0.2 to 0.7 eV under the highest, and with nitrogen can put it further. Its conduction edge passes over up to as many empty levels that are spread over fewer than ten atoms.", "run_times": ["r²SCAN and HSE06 on the channel's crystal (8 atoms): 8 s on 16 vCPUs (Intel Xeon).", "melt, quench and vibrations of the glass with PET-MAD, 6 runs (108 atoms): 1,427 to 1,481 s each on 4 vCPUs (Intel Xeon).", "r²SCAN relaxation of the glass in the DFT code, 6 runs (108 atoms): 115 to 456 s each on 16 vCPUs (AMD EPYC).", "levels of the glass in the DFT code, once with HSE06 and twice with dielectric-dependent PBE0, 6 runs (108 atoms): 247 to 586 s each on 16 vCPUs (AMD EPYC, Intel Xeon).", "melt and quench of the insulator on the channel with PET-MAD, 10 runs (279 atoms): 762 to 2,380 s each on 16 vCPUs (AMD EPYC, Intel Xeon).", "r²SCAN relaxation of the stack in the DFT code, 10 runs (375 atoms): 216 to 611 s each on 16 vCPUs (AMD EPYC, Intel Xeon)."]}